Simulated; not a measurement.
{"subject": "Segregation of As in place of Si, at charge +1, to the Σ5 (001) twist boundary of Si (diamond)", "series": ["Guests in place of Si at the Σ5 (001) twist boundary of Si (diamond), in which the guest or its charge changes", "As in place of Si, at charge +1, at the grain boundaries of Si (diamond), in which the boundary changes"], "method": "Plane-wave PAW r²SCAN, at a cutoff of 390 eV, with no spin–orbit coupling, zero-point energy or entropy. The periodic cell has 252 sites and one guest for every 1.48 nm² of the boundary, 12.2 Å from its images. Its size is fixed, and its second boundary is 15.7 Å away. The learned potential PET-MAD proposed forms at the boundary from 124 starts, and another from 280 more. r²SCAN relaxed 22 of those forms, mostly the likeliest to be lowest, and then 9 distortions of its lowest. The perfect crystal, in a cell of 216 sites, was searched likewise. Throughout, the perfect crystal included, the guest replaces one Si atom. It may prefer another sort of site, which isn't compared here. The boundary has more symmetry than the whole cell, so some of the forms that were relaxed may be near copies. Only the lowest of any that match is listed. A guest beside a vacancy wasn't tried, and a large one may lie lower there. Relaxations ran to 0.015 eV/Å, looser than the program's default, on 4 k-points with a Gaussian smearing of 0.01 eV. Each energy is a single point, with a search for lower electronic states, extrapolated to no smearing. The other cells' meshes are about as dense. The other methods are such single points on r²SCAN's lowest structures, scaled to their own volume of Si: HSE06 (300 eV, lengths × 0.999), DD-PBE0 (300 eV, lengths × 1.0024) and PBEsol (300 eV, lengths × 0.9978). DD-PBE0 is the dielectric-dependent hybrid, with 8.5% of exact exchange, from r²SCAN's ε∞ of the crystal. The hybrids' search is the program's lighter one, without its test of stability. The cell's charge is fixed, on a uniform background. No energy or level is corrected for its images, whose effect only partly cancels between sites, and the boundary has no space charge of its own. Levels are one-electron energies, averaged over the k-points and counted from the perfect crystal's valence edge in the same method. Up to four near the gap are listed, if they lie in it or have a fifth of their weight near the guest. Neighbours are an element's atoms up to 1.25 times as far as its nearest. A Bader charge is left out where the program warned that the basins are ill-defined. A segregation energy is a form's energy less that of the guest's lowest form in the perfect crystal, so a negative one means that the boundary binds it. For that, the perfect crystal's form was copied to places in the middle of a grain of the same cell and relaxed there, and their mean is the zero. The other methods take one copy, and are corrected by how far that lies from the mean in r²SCAN. Whether the guest would dissolve or precipitate isn't tested.", "known_errors": "In our tests on 11 cases in semiconductors, twice the area moved the lowest segregation energy by 0.02 eV on average (5% of the mean size, and at most 0.15 eV). Harder searches on other potentials found a form over 0.05 eV lower, in the bulk or at the boundary, in none of 20 random cases.", "lab_check": "Too few measurements could be compared to pass or fail our segregation energies in semiconductors. The mean error of r²SCAN was 0.62 eV for 3 enthalpies in polycrystalline Si (52% of their size, with all of ours too weakly bound). The median of three of our higher-energy boundaries stood for a polycrystal.", "clean_boundary": {"method": "r²SCAN", "crystal": "diamond", "sigma": 5, "disorientation_deg": 36.87, "energy_J_m2": 0.833, "excess_volume_A": -0.2, "work_of_separation_J_m2": 2.68, "roomiest_hole_radius_A": 2.56, "roomiest_hole_radius_in_the_bulk_A": 2.36, "repeat_in_coincidence_cells": 1, "found_by": "A search of 7,243 trials on interatomic potentials, ranked by the learned PET-MAD, varied the grains' slide, the boundary's number of atoms and its repeat, at the crystal's composition. r²SCAN relaxed the lowest candidates, and this is the lowest of those that ended soundly, or the simplest that ties with it. Another form lies within 3% of its energy."}, "gap_of_the_perfect_crystal_eV": {"r²SCAN": 0.77, "HSE06": 1.13, "DD-PBE0": 0.99, "PBEsol": 0.47}, "in_the_perfect_crystal": [{"form": "in place of Si", "r²SCAN": {"site_without_the_guest": {"neighbours": "4 Si at a mean 2.36 Å", "Voronoi_volume_A3": 20.2}, "guest_to_neighbours_A": {"Si": [2.42, 2.42, 2.42, 2.42]}, "guest_Voronoi_volume_A3": 21.5, "largest_move_of_the_host_A": 0.07, "guest_Bader_charge_e": -1.21, "levels": []}}], "in_a_grains_middle": [{"form": "in place of Si", "r²SCAN": {"site_without_the_guest": {"neighbours": "4 Si at a mean 2.35 Å", "Voronoi_volume_A3": 20.2}, "guest_to_neighbours_A": {"Si": [2.42, 2.42, 2.43, 2.43]}, "guest_Voronoi_volume_A3": 21.5, "largest_move_of_the_host_A": 0.07, "levels": [], "copies_from_their_mean_eV": [-0.03, 0.0, 0.0, 0.01, 0.01, 0.01]}, "HSE06": {"levels": []}}], "at_the_boundary": [{"form": "in place of Si, 0.7 Å from the plane", "r²SCAN": {"site_without_the_guest": {"neighbours": "4 Si at a mean 2.32 Å", "Voronoi_volume_A3": 19.1}, "guest_to_neighbours_A": {"Si": [2.34, 2.37, 2.4, 2.43]}, "guest_Voronoi_volume_A3": 20.2, "largest_move_of_the_host_A": 0.08, "levels": [], "segregation_energy_eV": -0.26}, "HSE06": {"levels": []}}, {"form": "in place of Si, 0.6 Å from the plane", "r²SCAN": {"site_without_the_guest": {"neighbours": "4 Si at a mean 2.32 Å", "Voronoi_volume_A3": 19.1}, "guest_to_neighbours_A": {"Si": [2.34, 2.37, 2.4, 2.43]}, "guest_Voronoi_volume_A3": 20.2, "largest_move_of_the_host_A": 0.08, "levels": [], "segregation_energy_eV": -0.26}}, {"form": "in place of Si, 1.8 Å from the plane (the tightest site)", "r²SCAN": {"site_without_the_guest": {"neighbours": "4 Si at a mean 2.33 Å", "Voronoi_volume_A3": 18.9}, "guest_to_neighbours_A": {"Si": [2.3, 2.39, 2.39, 2.45]}, "guest_Voronoi_volume_A3": 20.0, "largest_move_of_the_host_A": 0.09, "levels": [], "segregation_energy_eV": -0.17}}, {"form": "in place of Si, 1.9 Å from the plane", "r²SCAN": {"site_without_the_guest": {"neighbours": "4 Si at a mean 2.33 Å", "Voronoi_volume_A3": 18.9}, "guest_to_neighbours_A": {"Si": [2.31, 2.39, 2.4, 2.45]}, "guest_Voronoi_volume_A3": 20.0, "largest_move_of_the_host_A": 0.09, "levels": [], "segregation_energy_eV": -0.17}}, {"form": "in place of Si, on the plane", "r²SCAN": {"site_without_the_guest": {"neighbours": "4 Si at a mean 2.37 Å", "Voronoi_volume_A3": 20.1}, "guest_to_neighbours_A": {"Si": [2.43, 2.43, 2.45, 2.45]}, "guest_Voronoi_volume_A3": 21.4, "largest_move_of_the_host_A": 0.09, "levels": [], "segregation_energy_eV": -0.17}}, {"form": "in place of Si, 3.2 Å from the plane", "r²SCAN": {"site_without_the_guest": {"neighbours": "4 Si at a mean 2.33 Å", "Voronoi_volume_A3": 19.2}, "guest_to_neighbours_A": {"Si": [2.32, 2.4, 2.41, 2.44]}, "guest_Voronoi_volume_A3": 20.4, "largest_move_of_the_host_A": 0.08, "guest_Bader_charge_e": -1.31, "levels": [], "segregation_energy_eV": -0.17}}, {"form": "in place of Si, 3.0 Å from the plane (the roomiest site)", "r²SCAN": {"site_without_the_guest": {"neighbours": "4 Si at a mean 2.37 Å", "Voronoi_volume_A3": 20.8}, "guest_to_neighbours_A": {"Si": [2.38, 2.4, 2.48, 2.53]}, "guest_Voronoi_volume_A3": 22.2, "largest_move_of_the_host_A": 0.1, "levels": [{"eV": 0.78, "filling": 0.0, "share_on_the_guest": 0.09, "share_within_3.2_A": 0.34}], "segregation_energy_eV": -0.07}}], "lowest_form": {"segregation_energy_eV": {"r²SCAN": -0.26, "HSE06": -0.26, "DD-PBE0": -0.24, "PBEsol": -0.24}, "agreement": "The methods agree on the sign. In r²SCAN, HSE06, DD-PBE0 and PBEsol the boundary binds the guest. They span 0.02 eV, or 8% of the largest."}, "structure": {"about": "The lowest form at the boundary, relaxed in r²SCAN, in Å, from the guest outwards. The boundary is normal to z.", "cell": [[8.608, 8.608, 0.0], [-8.608, 8.608, 0.0], [1.537, -4.303, 33.903]], "atoms": "As 0.00 0.00 0.00; Si -1.97 0.02 1.27; Si 0.43 -2.01 -1.17; Si -0.89 1.86 -1.23; Si 1.78 0.55 1.57; Si -1.09 1.82 2.46; Si 2.26 -1.14 -2.34; Si -0.97 3.35 0.63; Si 2.88 -1.44 1.74; Si 0.80 2.59 -2.54; Si -2.73 0.96 -2.36; Si -3.69 0.54 -0.27; Si 0.75 0.97 3.62; Si -1.38 -2.61 -2.44; Si -2.35 -1.97 2.38; Si 3.34 2.03 0.61; Si 0.85 -3.86 0.25; Si 3.78 -1.41 -0.51; Si 1.54 0.72 -3.73; Si 1.31 -3.09 2.38; Si 2.35 3.43 -1.00; Si -2.05 -0.84 -3.78; Si -0.60 -2.62 3.70; Si -3.28 -3.09 -1.11; Si 0.86 4.77 0.23; Si -2.81 -3.86 1.01; Si 4.93 0.55 -0.26; Si -4.84 -1.42 -0.50; Si 0.09 -0.84 5.02; Si -0.26 -0.05 -5.10; Si -2.74 2.61 3.79; Si -0.98 -5.30 0.62; Si -4.19 -1.14 3.57; Si -2.82 4.77 1.02; Si 3.13 -2.68 -3.86; Si -5.28 2.02 0.63; Si -0.32 4.29 -3.76; Si -0.31 -4.31 -3.76; Si 2.35 -5.19 -1.00; Si 4.41 -1.14 3.58; Si -3.73 2.54 -3.76; Si 1.77 2.56 5.01; Si -4.30 3.42 2.25; Si 4.30 3.42 2.25; Si -3.49 0.72 4.96; Si -5.74 -1.40 1.75; Si 1.31 5.53 2.37; Si 2.69 4.27 3.70; Si 3.19 1.62 -5.14; Si 3.96 4.26 -2.46; Si 2.70 -4.35 3.71; Si 1.38 -3.47 -5.17; Si 5.89 0.97 -2.36; Si -2.00 3.38 -5.12; Si -3.27 5.52 -1.12; Si 0.79 -6.01 -2.53; Si -1.71 -0.05 6.35; Si -3.75 -1.74 -5.15; Si -1.36 6.00 -2.43; Si 4.88 2.54 -3.76; Si 3.53 -2.67 5.10; Si 0.41 6.65 -1.13; Si -4.65 4.26 -2.46; Si 0.57 -1.75 -6.52; Si 6.67 0.01 1.24; Si -1.13 1.67 -6.48; Si -1.64 4.30 5.03; Si -1.64 -4.32 5.03; Si 1.79 -1.75 6.39; Si -6.37 -1.14 -2.33; Si 6.24 -1.96 2.38; Si -0.87 -6.80 -1.22; Si -0.61 6.00 3.69; Si -6.88 0.56 1.51; Si 5.12 0.73 4.96; Si -5.49 -2.67 -3.85; Si 0.05 3.39 6.39; Si 4.87 -1.73 -5.15; Si -1.09 -6.80 2.46; Si 1.38 5.13 -5.17; Si 3.46 1.63 6.36; Si -2.00 -5.22 -5.11; Si -2.74 -6.01 3.79; Si 6.56 -0.84 -3.77; Si 2.25 3.37 -6.46; Si -5.42 1.62 -5.14; Si -5.06 -2.67 5.10; Si 4.03 -0.05 -6.56; Si -2.85 -3.49 -6.46; Si -0.84 1.67 7.73; Si -4.58 -0.05 -6.56; Si -7.07 0.72 -3.72; Si -3.33 -3.47 6.44; Si 1.77 -6.06 5.01; Si 2.63 -0.05 7.77; Si 0.05 -5.22 6.39; Si 2.28 -0.91 -7.89; Si 0.56 2.53 -7.88; Si -5.14 1.63 6.36; Si -1.14 -2.66 -7.84; Si -2.50 -1.75 7.78; Si -2.83 0.84 -7.89; Si 0.76 -7.64 3.61; Si 0.90 -3.48 7.74; Si 8.60 0.01 0.01; Si -2.86 5.12 -6.46; Si 5.28 -3.47 6.44; Si 0.89 0.81 9.09; Si 0.09 7.77 5.01; Si 0.91 5.13 7.73; Si 6.90 -0.05 6.34; Si 1.43 0.82 -9.23; Si -1.95 -0.93 -9.18; Si 0.56 6.86 -6.51; Si 4.37 3.37 7.72; Si -6.82 -1.74 6.38; Si -0.79 -2.63 9.14; Si -1.13 -6.93 -6.47; Si -6.35 3.37 -6.46; Si 4.00 4.25 -7.78; Si -2.54 2.53 9.12; Si -5.98 -0.05 7.76; Si 5.78 0.84 -7.88; Si -1.14 5.95 -7.84; Si 0.56 -6.08 -7.87; Si -0.26 8.56 -5.09; Si -4.61 4.25 -7.79; Si 6.10 -1.75 7.78; Si 3.17 -2.67 -9.20; Si -4.25 -0.90 9.11; Si 4.36 -0.90 9.10; Si -6.33 -0.91 -7.89; Si -0.32 4.25 -9.25; Si -0.32 -4.36 -9.25; Si -3.76 2.58 -9.21; Si 4.37 -5.24 7.72; Si 2.64 4.25 9.08; Si 2.64 -4.36 9.08; Si -0.84 -6.94 7.73; Si 0.08 -0.90 10.48; Si -0.26 -0.09 -10.58; Si 4.85 2.59 -9.21; Si 1.76 2.53 10.43; Si -0.79 5.98 9.13; Si -3.40 0.80 10.46; Si 3.16 1.67 -10.59; Si -2.54 -6.08 9.12; Si -3.70 -1.73 -10.49; Si 1.48 -3.57 -10.58; Si 3.50 -2.63 10.45; Si -2.11 3.48 -10.63; Si 3.17 5.94 -9.20; Si -1.68 4.26 10.49; Si -1.68 -4.35 10.49; Si 4.91 -1.73 -10.49; Si 5.21 0.80 10.46; Si -7.18 0.82 -9.23; Si 1.48 5.04 -10.58; Si -1.66 -0.05 11.80; Si -5.11 -2.63 10.45; Si -2.11 -5.12 -10.63; Si -1.36 1.61 -11.81; Si 0.89 -7.80 9.09; Si -5.45 1.66 -10.59; Si 0.78 -1.79 -11.91; Si 1.80 -1.76 11.84; Si -1.95 7.68 -9.17; Si 1.75 -6.08 10.43; Si 0.06 3.38 11.83; Si 3.47 1.65 11.79; Si 4.08 -0.05 -11.89; Si 2.15 3.24 -11.99; Si -4.53 -0.05 -11.89; Si -2.81 -3.26 -12.02; Si -3.41 -3.46 11.85; Si 0.06 -5.23 11.83; Si -0.82 1.65 13.18; Si 0.29 2.40 -13.13; Si 5.20 -3.46 11.85; Si -2.81 5.35 -12.02; Si -0.98 -2.44 -13.21; Si 2.67 -0.05 13.23; Si -2.50 -1.73 13.21; Si 2.70 -1.32 -13.22; Si -0.26 8.52 -10.58; Si 0.91 -3.49 13.18; Si -2.92 0.78 -13.35; Si 6.95 -0.05 11.80; Si 0.78 6.82 -11.91; Si -6.81 -1.76 11.84; Si 7.25 1.61 -11.81; Si -6.46 3.24 -11.99; Si 3.47 -6.96 11.79; Si 0.08 -9.51 10.48; Si 0.91 5.12 13.18; Si -5.94 -0.05 13.23; Si 5.69 0.78 -13.35; Si -5.91 -1.32 -13.22; Si 0.87 0.74 14.55; Si -0.98 6.17 -13.21; Si 6.11 -1.73 13.20; Si -1.43 -0.55 -14.57; Si 4.29 -5.23 13.13; Si -4.32 -5.23 13.13; Si -4.35 -2.99 -13.84; Si -0.80 -2.65 14.56; Si 3.11 3.66 -14.08; Si -2.57 2.58 14.46; Si -0.82 -6.96 13.18; Si -0.56 4.20 -14.35; Si 0.40 0.88 -14.96; Si -0.56 -4.41 -14.35; Si -4.15 -0.82 14.61; Si 4.45 -0.82 14.61; Si 2.61 4.22 14.54; Si 2.61 -4.39 14.54; Si 2.24 -0.55 -15.36; Si -5.50 3.66 -14.08; Si -4.35 5.62 -13.84; Si -3.90 2.19 -14.97; Si -8.31 2.40 -13.13; Si 4.71 2.19 -14.97; Si -2.57 -6.03 14.46; Si 0.20 -1.07 15.96; Si 1.57 2.52 15.88; Si 1.37 4.20 -15.58; Si 1.37 -4.41 -15.58; Si -3.45 1.05 15.99; Si -2.30 3.65 -15.85; Si 3.70 -2.70 15.78; Si -1.73 -4.36 15.86; Si 0.87 -7.87 14.55; Si -6.37 -0.55 -15.36; Si -1.43 8.05 -14.57; Si -3.45 -2.99 -16.09; Si 7.80 -2.65 14.56; Si -4.91 -2.70 15.78; Si -2.30 -4.96 -15.85; Si 5.16 1.05 15.99; Si -1.89 -1.32 -16.71; Si 0.51 2.40 -16.80; Si 1.79 -2.44 -16.72; Si 3.73 0.78 -16.59; Si 1.57 -6.09 15.88; Si -8.20 0.88 -14.96; Si -4.88 0.78 -16.59; Si -3.45 5.61 -16.09; Si 6.88 -4.36 15.86; Si 1.79 6.17 -16.72; Si -1.89 7.29 -16.71; Si 0.20 -9.68 15.96; Si -8.09 2.40 -16.80"}, "run_times": ["relaxations with the learned potential PET-MAD, which propose the guest's sites, 2 runs (216 to 252 atoms): 64 to 331 s each on 16 vCPUs (AMD EPYC, Intel Xeon).", "r²SCAN relaxation, 44 runs (216 to 252 atoms): 84 to 376 s each on 8 vCPUs (AMD EPYC).", "drawing starts for a learned potential, 2 runs (216 to 252 atoms): 3 to 36 s each on 4 vCPUs (AMD EPYC).", "relaxations with a learned potential, and not DFT, 2 runs (216 to 252 atoms): 2 to 26 s each on one shared H100.", "r²SCAN single point, with a search for lower electronic states, in the DFT code, 13 runs (216 to 252 atoms): 13 to 26 s each on one H200.", "r²SCAN band edges of the perfect crystal (2 atoms): 3 s on 16 vCPUs (AMD EPYC).", "HSE06 stresses of the perfect crystal, for its lattice, in the DFT code (2 atoms): 7 s on 16 vCPUs (AMD EPYC).", "HSE06 single point, with a search for lower electronic states, in the DFT code, 3 runs (252 atoms): 28 to 35 s each on one H200.", "HSE06 band edges of the perfect crystal (2 atoms): 5 s on 16 vCPUs (AMD EPYC).", "r²SCAN electronic permittivity of the perfect crystal (2 atoms): 3 s on 16 vCPUs (AMD EPYC).", "DD-PBE0 stresses of the perfect crystal, for its lattice, in the DFT code (2 atoms): 12 s on 16 vCPUs (AMD EPYC).", "DD-PBE0 single point, with a search for lower electronic states, in the DFT code (252 atoms): 39 s on one H100.", "DD-PBE0 single point, with a search for lower electronic states, in the DFT code, 2 runs (252 atoms): 29 to 34 s each on one H200.", "DD-PBE0 band edges of the perfect crystal (2 atoms): 5 s on 16 vCPUs (AMD EPYC).", "PBEsol stresses of the perfect crystal, for its lattice, in the DFT code (2 atoms): 3 s on 16 vCPUs (AMD EPYC).", "PBEsol single point, with a search for lower electronic states, in the DFT code, 3 runs (252 atoms): 177 to 212 s each on 16 vCPUs (AMD EPYC).", "PBEsol band edges of the perfect crystal (2 atoms): 3 s on 16 vCPUs (AMD EPYC).", "r²SCAN single point, with a search for lower electronic states, in the DFT code, 3 runs (252 atoms): 259 to 282 s each on 16 vCPUs (AMD EPYC)."]}